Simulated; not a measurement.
{"formula": "AgH2Cl4", "space_group": "P-1", "property": "effective masses", "method": {"name": "r²SCAN+rVV10 without spin–orbit coupling or phonons, as the bare bands' conductivity masses, averaged over each edge's carriers at 300 K", "program": "The DFT code and BoltzTraP2 26.3.1"}, "notes": ["A carrier's mass is the harmonic mean over directions.", "The distance to the next band is the least at one k-point, among the states within 0.1 eV of the edge.", "The moments are held in their order, which a real crystal may have lost at 300 K. Another order, even of nearly the same energy, can halve or double a heavy mass.", "Values are capped at 50 mₑ. A heavier mass is only rough, and the interpolation's noise can make it far too light.", "The magnetic cell is 4 times as large as the crystal's primitive cell. That folds the bands, so the next band can be the same one, brought from another wavevector.", "The remaining notes are on the crystal's structure and ground state.", "Without a U, the gap in r²SCAN+rVV10 of a compound with moments on an open d shell can be several times too narrow.", "r²SCAN+rVV10 can choose the wrong magnetic order, or give one to a crystal that really has none."], "caution": "Some of these results are doubtful; see the notes after them.", "structure": {"cell": {"a": 3.589, "b": 6.558, "c": 6.843, "alpha": 65.07, "beta": 86.28, "gamma": 85.17}, "sites": [["Ag", "1a", 0, 0, 0], ["H", "2i", 0.2243, 0.5707, 0.7721], ["Cl", "2i", -0.0331, 0.7333, 0.7276], ["Cl", "2i", 0.5068, 0.7687, 0.235]], "relaxed_in": "r²SCAN+rVV10", "starting_structure": "a calculated one from the Alexandria database"}, "values": {"electron_mass_mₑ": 7.1, "electron_masses_by_direction_mₑ": {"at 5° from a": 4.3, "at 4° from [01−1]": 5.4, "at 6° from [011]": "over 50"}, "electron_density_of_states_mass_mₑ": 11, "effective_density_of_conduction_states_at_300_K_per_cm3": 9.1e+20, "distance_to_the_next_conduction_band_of_its_spin_eV": 0.0, "hole_mass_mₑ": 5.6, "hole_masses_by_direction_mₑ": {"at 23° from a": 3.2, "at 3° from [1−11]": 4.9, "at 7° from [011]": "over 50"}, "hole_density_of_states_mass_mₑ": 9.5, "effective_density_of_valence_states_at_300_K_per_cm3": 7.3e+20, "distance_to_the_next_valence_band_of_its_spin_eV": 0.03}, "ground_state": {"method": "r²SCAN+rVV10", "program": "dft", "energy_above_hull_meV_per_atom": 21, "magnetic_order": "antiferromagnetic"}, "notes_on_the_results": {"notes": ["Electrons: 4.26 mₑ at 5° from a, 5.40 at 4° from [01−1] and 720 at 6° from [011], with a harmonic mean of 7.12. Their density-of-states mass, with all bands and valleys, is 10.9 mₑ. At the edge's own wavevector, the next band of its spin lies 0.18 eV higher. Among the states within 0.1 eV of the edge, that vertical distance falls to zero.", "Holes: 3.18 mₑ at 23° from a, 4.87 at 3° from [1−11] and 78 at 7° from [011], with a harmonic mean of 5.63. Their density-of-states mass, with all bands and valleys, is 9.50 mₑ. At the edge's own wavevector, the next band of its spin lies 0.16 eV lower. Among the states within 0.1 eV of the edge, that vertical distance falls to about 0.03 eV.", "The gap of these bands, 0.60 eV, is well under HSE06's, 1.63, so their edges may be other states than the real ones, or have other shapes.", "The remaining notes are on the crystal's structure and ground state.", "A non-collinear magnetic order, of which none was calculated, is likely to be lower.", "In its magnetic order, a distortion shifts atoms by up to 0.03 Å, which is averaged out in the structure that is given."], "on_the_method": {"known_error": "We have no test on magnets or on bands as narrow as its electrons' and holes', whose masses depend strongly on the functional, and whose real carriers often hop as small polarons."}}, "run_times": {"this_property": ["r²SCAN+rVV10 single point with band energies, 6 runs (28 atoms, 96 k-points, spin-polarised): from 36 s (bands at 2 k-points) to 3.9 min (bands at 320 k-points) on 16 vCPUs, summing to 12 min.", "BoltzTraP2, band interpolation and Boltzmann transport (28 atoms, 8 bands, 567 irreducible k-points): 5 s on 4 vCPUs (AMD EPYC).", "Together these used 3.1 vCPU-hours."]}}